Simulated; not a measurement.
{"formula": "SrCa8As6", "space_group": "R-3", "property": "dielectric response", "method": {"name": "r²SCAN perturbation theory for the field, and r²SCAN+rVV10 finite displacements for the vibrations, at 0 K", "program": "dft", "known_error": "In our tests against measurements, in r²SCAN, electronic permittivities of main-group and closed-shell compounds were typically 4% too high (65 crystals), and static ones under 20 were 4% off (85, mostly measured at room temperature)."}, "notes": ["The indices and the reflectance, at normal incidence, hold well below the gap and above the vibrations, and the polarisability is by Clausius and Mossotti's relation. A single permittivity is a mean over directions, and the single index and the reflectance follow from the mean electronic permittivity. The principal indices are listed lowest first, and the birefringence is their spread.", "Tensors have x along a and y in the plane of a and b, and a Born tensor is that of the atom at its site's listed position, with a row for each direction of the field. An element's sites are numbered in the structure's order.", "The listed frequencies are harmonic, at Γ and transverse, with each degenerate set given once. Stability away from Γ wasn't calculated.", "The remaining notes are on the crystal's structure and ground state.", "The gap in r²SCAN+rVV10 is typically 20 to 30% too narrow, by our tests."], "values": {"static_permittivity": 14.0, "electronic_permittivity": 6.76, "ionic_permittivity": 7.24, "refractive_index": 2.6, "principal_refractive_indices": [2.57, 2.57, 2.662], "birefringence": 0.093, "reflectance_below_the_gap": 0.198, "electronic_polarisability_Å3_per_formula_unit": 67.8, "static_permittivity_tensor": [[12.7, 0, 0], [0, 12.7, 0], [0, 0, 16.7]], "electronic_permittivity_tensor": [[6.6, 0, 0], [0, 6.6, 0], [0, 0, 7.09]], "born_charges_e": [{"site": "Sr", "mean": 2.19, "tensor": [[2.44, 0, 0], [0, 2.44, 0], [0, 0, 1.7]]}, {"site": "Ca1", "mean": 2.23, "tensor": [[2.43, 0, 0], [0, 2.43, 0], [0, 0, 1.81]]}, {"site": "Ca2", "mean": 1.88, "tensor": [[1.78, -0.01, 0], [-0.01, 1.77, 0.02], [0, 0, 2.08]]}, {"site": "As", "mean": -2.98, "tensor": [[-2.99, 0.01, 0], [0.01, -2.99, -0.01], [0.01, -0.01, -2.97]]}], "infrared_active_frequencies_cm-1": [73, 92, 111, 117, 128, 130, 141, 142, 171, 195, 209, 218, 237, 239], "permittivity_that_each_adds": [0.02, 0.03, 0.37, 0.17, 1.63, 1.36, 0.35, 1.61, 0.02, 0.03, 0.0, 1.6, 0.05, 0.0], "other_optical_frequencies_cm-1": [80, 91, 102, 121, 126, 140, 144, 150, 169, 181, 216, 228, 234, 241], "highest_polar_longitudinal_frequency_cm-1": 264}, "structure": {"cell": {"a": 8.282, "c": 21.805}, "sites": [["Sr", "3a", 0, 0, 0], ["Ca", "6c", 0, 0, 0.333], ["Ca", "18f", 0.0006, 0.335, 0.7816], ["As", "18f", 0.0008, 0.3375, 0.9224]], "relaxed_in": "r²SCAN+rVV10", "starting_structure": "a calculated one from the Alexandria database"}, "ground_state": {"method": "r²SCAN+rVV10", "program": "dft", "energy_above_hull_meV_per_atom": 20, "magnetic_order": "none"}, "notes_on_the_results": {"notes": ["Of the 7.24 that the ions add to the mean permittivity, 1.63 comes from the vibration at 128 cm⁻¹ (kinetic energy 67% Ca and 26% As), 1.61 from that at 142 cm⁻¹ (55% As and 43% Ca) and 1.60 from that at 218 cm⁻¹ (67% Ca and 33% As). The lowest vibration that adds 0.1 or more is at 111 cm⁻¹ (55% Sr, 34% As and 12% Ca), and adds 0.37. The polar vibrations' mean frequency, weighted by what each adds and taken over inverse squares, is 142 cm⁻¹.", "The lowest optical vibration's kinetic energy is 53% As, 26% Ca and 22% Sr, and the highest one's 92% Ca.", "The structure's symmetry forbids piezoelectricity."]}, "run_times": {"this_property": ["r²SCAN+rVV10 finite-difference Γ-point phonons with their ground state (15 atoms, 50 k-points): 97 s on 16 vCPUs (AMD EPYC).", "r²SCAN DFPT permittivity and Born charges with their ground state (15 atoms, 50 k-points, further k-points of its own for the field's response): 25 s on 16 vCPUs (AMD EPYC).", "Together these used 33 vCPU-minutes."]}}